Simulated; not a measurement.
{"formula": "CaAg5SbO6", "space_group": "P-31c", "property": "relaxed structure and formation energy", "method": {"name": "r²SCAN", "program": "dft", "known_error": "On oxides and halides in our tests, it missed measured formation enthalpies by 0.07 eV per atom and volumes by 1% on average. Its competing phases and elements may have used any of our builds. Put on one zero, their energies agreed within 0.13 meV per atom in nine of ten, but about one magnetic run in fifty ended in another state."}, "notes": ["A learned potential took the relaxation's first steps, and DFT finished it. No distortion of lower symmetry was looked for, except any that an order of spins or orbitals brings, so the crystal may be unstable against one.", "The values with spin–orbit coupling rest on a further run, with no atom moved. All the others leave it out.", "The hull is built from a list of measured and predicted phases of these elements, in the same method. Most of those were relaxed by a learned potential and then loosely by DFT, which in a few left the potential's cell as it was.", "In our tests the cohesive energies of 22 transition metals missed by 0.4 eV per atom on average, and a compound carries its elements' errors in proportion.", "A label such as Ag1 counts that element's sites, in the structure's order.", "The formation energy is relative to fcc Ag, fcc Ca, rhombohedral Sb and O₂ molecules.", "Our list of phases has no other structure of this formula, so none was compared.", "r²SCAN puts Cu's and Ag's filled d levels too high, so such a compound's gap is typically 0.8 to 1.5 eV too narrow, and can close."], "caution": "Some of these results are doubtful; see the notes after them.", "values": {"formation_energy_eV_per_atom": -1.097, "energy_above_hull_meV_per_atom": 0, "cohesive_energy_eV_per_atom": 3.87, "band_gap_eV": 0.61, "gap_is_direct": true, "least_direct_gap_eV": 0.61, "density_g_per_cm3": 7.09, "volume_Å3_per_atom": 14.36, "magnetic_order": "none", "formation_energy_with_spin_orbit_eV_per_atom": -1.093, "band_gap_with_spin_orbit_eV": 0.59, "least_direct_gap_with_spin_orbit_eV": 0.59, "dimensions_of_bonding": 3, "is_polar": false, "nearest_neighbours_Å": {"Sb–O": 2.0, "Ag–O": 2.1, "Ca–O": 2.34}, "neighbours": {"Ag1": "3 O at 2.29 Å and 1 Ag at 2.95 Å [AgO₃, with angles of 116°]", "Ag2": "2 O at 2.10 Å (180° apart) and 4 Ag at 2.96 Å", "Ca": "6 O at 2.34 Å", "Sb": "6 O at 2.00 Å [SbO₆ octahedron, angles 84 to 93°]", "O": "1 Sb at 2.00 Å, 2 Ag at 2.10 and 2.29 Å and 1 Ca at 2.34 Å"}, "shortest_distances_of_other_pairs_Å": {"Ca–Sb": 3.41, "Ag–Ca": 3.52, "Ag–Sb": 3.52}, "lowest_mixture_of_other_formulas": [{"formula": "Ag2O", "space_group": "Pn-3m", "share_of_atoms": 0.577, "formation_energy_eV_per_atom": -0.148, "structure_is_from": "the Materials Project"}, {"formula": "Ca2Sb2O7", "space_group": "Imma", "share_of_atoms": 0.423, "formation_energy_eV_per_atom": -2.36, "structure_is_from": "the Materials Project"}], "energy_above_that_mixture_meV_per_atom": -14}, "structure": {"cell": {"a": 5.912, "c": 12.333}, "sites": [["Ag", "4e", 0, 0, 0.1196], ["Ag", "6g", 0.5, 0, 0], ["Ca", "2c", "1/3", "2/3", 0.25], ["Sb", "2d", "2/3", "1/3", 0.25], ["O", "12i", 0.0423, 0.3975, 0.6589]], "relaxed_in": "r²SCAN", "before_relaxation": {"source": "a guess, made by putting other elements into another crystal's structure, and relaxing or resizing it with learned potentials", "space_group": "P-31c", "cell": {"a": 5.919, "c": 12.393}, "sites": [["Ag", "4e", 0, 0, 0.1214], ["Ag", "6g", 0.5, 0, 0], ["Ca", "2c", "1/3", "2/3", 0.25], ["Sb", "2d", "2/3", "1/3", 0.25], ["O", "12i", 0.0425, 0.3979, 0.6587]]}}, "notes_on_the_results": {"notes": ["With a gap as narrow as this crystal's, r²SCAN can put the wrong valley lowest, as it does in Ge.", "Through its 3 O, Ag1 shares corners with 3 Ag (Ag–O–Ag 98°), 3 Ca and 3 Sb. Through its 2 O, Ag2 shares corners with 2 Ag (Ag–O–Ag 98°), 2 Ca and 2 Sb. Through its 6 O, Ca shares edges with 3 Sb, and corners with 12 Ag. Through its 6 O, Sb shares edges with 3 Ca, and corners with 12 Ag.", "The relaxed crystal is itself among the listed phases, one built by analogy with a form of Ag₅HgSbO₆.", "No lower state came from starting with parallel or opposed spins.", "The band gap is direct, at Γ."]}, "run_times": {"relaxation_and_ground_state": ["The learned potential PET-MAD, first guess at the structure, which DFT may not use (26 atoms): 13 s on 4 vCPUs (AMD EPYC).", "r²SCAN single point, 3 runs (26 atoms): from 14 s (48 k-points, light settings) to 23 s (32 k-points, spin-polarised) on 4 vCPUs (AMD EPYC), summing to 52 s.", "r²SCAN single point, 3 runs (26 atoms): from 8 s (147 k-points) to 26 s (48 k-points, spin-polarised, light settings) on 16 vCPUs (AMD EPYC), summing to 45 s.", "r²SCAN relaxation (26 atoms, 75 k-points, 6 steps): 12 s on 16 vCPUs (AMD EPYC).", "r²SCAN single point with band energies (26 atoms, 75 k-points, bands at 68 k-points): 21 s on 16 vCPUs (AMD EPYC).", "r²SCAN single point with band energies (26 atoms, 75 k-points, bands at 3 k-points): 17 s on 4 vCPUs (AMD EPYC).", "r²SCAN+SOC single point with band energies (26 atoms, 48 k-points, bands at 8 k-points): 22 s on 16 vCPUs (AMD EPYC).", "Together these used 32 vCPU-minutes."]}}